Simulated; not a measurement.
{"formula": "NaLaP2O7", "space_group": "Pnma", "property": "relaxed structure and formation energy", "method": {"name": "r²SCAN", "program": "dft", "known_error": "On oxides and halides in our tests, it missed measured formation enthalpies by 0.07 eV per atom and volumes by 1% on average. Its competing phases and elements may have used one too. Put on one zero, their energies agreed within 0.13 meV per atom in nine of ten, but about one magnetic run in fifty ended in another state."}, "notes": ["A learned potential took the relaxation's first steps, and DFT finished it. No distortion of lower symmetry was looked for, except any that an order of spins or orbitals brings, so the crystal may be unstable against one.", "The hull is built from a list of measured and predicted phases of these elements, in the same method. Most of those were relaxed by a learned potential and then loosely by DFT, which in a few left the potential's cell as it was.", "A label such as P1 counts that element's sites, in the structure's order.", "The formation energy is relative to bcc Na, double hcp La, black P (measured enthalpies usually start from red P or else from white P, which lies higher) and O₂ molecules.", "Our list of phases has no other structure of this formula, so none was compared.", "The gap in r²SCAN is typically 20 to 30% too narrow, by our tests."], "structure": {"cell": {"a": 8.654, "b": 5.324, "c": 12.733}, "sites": [["Na", "4c", 0.1203, 0.25, 0.0792], ["La", "4c", 0.1803, 0.25, 0.764], ["P", "4c", 0.0176, 0.25, 0.3194], ["P", "4c", 0.2681, 0.25, 0.4673], ["O", "4c", 0.0866, 0.25, 0.4362], ["O", "4c", 0.2697, 0.25, 0.5856], ["O", "4c", 0.3439, 0.25, 0.1746], ["O", "8d", 0.0735, 0.0094, 0.2659], ["O", "8d", 0.1583, 0.5148, 0.9216]], "relaxed_in": "r²SCAN", "before_relaxation": {"source": "a calculated one from the Materials Project", "space_group": "Pnma", "cell": {"a": 8.757, "b": 5.363, "c": 12.822}, "sites": [["Na", "4c", 0.1211, 0.25, 0.0791], ["La", "4c", 0.183, 0.25, 0.7641], ["P", "4c", 0.0167, 0.25, 0.3189], ["P", "4c", 0.2663, 0.25, 0.4668], ["O", "4c", 0.0853, 0.25, 0.4361], ["O", "4c", 0.2675, 0.25, 0.5854], ["O", "4c", 0.3437, 0.25, 0.175], ["O", "8d", 0.0722, 0.0084, 0.2655], ["O", "8d", 0.1604, 0.5143, 0.921]]}}, "values": {"formation_energy_eV_per_atom": -2.894, "energy_above_hull_meV_per_atom": 0, "cohesive_energy_eV_per_atom": 5.77, "band_gap_eV": 5.4, "gap_is_direct": true, "least_direct_gap_eV": 5.4, "density_g_per_cm3": 3.8, "volume_Å3_per_atom": 13.33, "magnetic_order": "none", "dimensions_of_bonding": 3, "is_polar": false, "nearest_neighbours_Å": {"P–O": 1.51, "Na–O": 2.29, "La–O": 2.4}, "neighbours": {"Na": "9 O at 2.29 to 2.83 Å", "La": "9 O at 2.40 to 2.90 Å", "P1 and P2": "4 O at 1.51 to 1.62 Å", "O1": "2 P at 1.60 and 1.62 Å (126° apart)", "O2": "1 P at 1.51 Å, 1 La at 2.40 Å and 2 Na at 2.83 Å", "O3": "1 P at 1.51 Å, 1 Na at 2.29 Å and 2 La at 2.90 Å", "O4": "1 P at 1.53 Å, 2 La at 2.54 and 2.62 Å and 1 Na at 2.73 Å", "O5": "1 P at 1.52 Å, 1 La at 2.46 Å and 2 Na at 2.47 and 2.72 Å"}, "shortest_distances_of_other_pairs_Å": {"Na–P": 3.1, "Na–Na": 3.94, "Na–La": 3.95}, "lowest_mixture_of_other_formulas": [{"formula": "LaPO4", "space_group": "P2_1/c", "share_of_atoms": 0.545, "formation_energy_eV_per_atom": -3.298, "structure_is_from": "the Materials Project"}, {"formula": "NaPO3", "space_group": "P-1", "share_of_atoms": 0.455, "formation_energy_eV_per_atom": -2.407, "structure_is_from": "the Materials Project"}], "energy_above_that_mixture_meV_per_atom": -2}, "measured": ["Measured: density 3.81 g/cm³ (single crystal, calculated from X-ray cell, X-ray diffraction)."], "notes_on_the_results": {"notes": ["Through its 9 O, Na shares faces with 2 La, edges with 2 Na, 3 La and 4 P, and corners with 2 Na and 1 P. Through its 9 O, La shares faces with 2 Na, edges with 3 Na, 2 La and 2 P, and corners with 2 La and 5 P. Through its 4 O, P1 shares edges with 1 Na and 2 La, and corners with 1 Na, 2 La and 1 P (P–O–P 126°). Through its 4 O, P2 shares edges with 3 Na, and corners with 3 La and 1 P (P–O–P 126°).", "The relaxed crystal is itself among the listed phases, one from the Materials Project, and the Materials Project or the COD lists a sample in its space group.", "No moments survive from a start with parallel spins.", "The band gap is direct, at Γ."]}, "run_times": {"relaxation_and_ground_state": ["The learned potential PET-MAD, first guess at the structure, which DFT may not use (44 atoms): 22 s on 4 vCPUs (AMD EPYC).", "r²SCAN single point, 2 runs (44 atoms): 15 s (24 k-points, spin-polarised) and 17 s (60 k-points) on 16 vCPUs (AMD EPYC).", "r²SCAN relaxation (44 atoms, 24 k-points, 6 steps): 23 s on 16 vCPUs (AMD EPYC).", "r²SCAN single point with band energies, 2 runs (44 atoms, 24 k-points): 12 s (bands at 4 k-points) and 26 s (bands at 42 k-points) on 16 vCPUs (AMD EPYC).", "Together these used 26 vCPU-minutes."]}}